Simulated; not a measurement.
{"material": "amorphous SiO₂/largely crystalline HfO₂ with an oxide layer of 75% Gd and 25% Be", "family": "dipole layers between amorphous silica and largely crystalline hafnia", "design": {"dopant": "Be", "codopant": "Gd", "share": 75}, "added_cations_1e14_per_cm2": {"Be": 1.81, "Gd": 5.44}, "method": "Learned potentials made this structure. NEP89 quenched the two films, and PET-MAD relaxed them, and then, with every mass set to 25 u, melted the middle of the stack at 5000 K, held it at 3200 K for 4.5 ps, cooled it to 1400 K in 9 ps and then to 100 K, and relaxed it. r²SCAN in VASP at 420 eV (PAW, Γ point, dipole correction) then relaxed it for up to 12 steps, towards 0.12 eV/Å. Atoms tagged 0 stayed where the potentials put them, and those tagged 2 moved as one body. A threshold shift is the vacuum step of a blank, which is the same stack with a layer of HfO₂, less this stack's. The learned potential is poor for open 4f shells, so it melted Y in place of Gd, and only the DFT relaxation tells the two apart. There Gd is trivalent, with its 4f electrons held in the core, so their levels are left out of the gap. Our DFT code has no PAW file of Eu, Gd or Yb with 4f in the core, so VASP calculated these cells. The undoped ones are our DFT code's.", "check_against_measurements": "This method missed its check: for six elements, differences between mean shifts were 0.32 V off, where 0.25 was allowed and predicting no change gives 0.44. That supports a large change's direction, and not its size. The other quantities are unchecked. No measured shift was compared for Be. Measured with Gd alone, in other stacks: about −0.35 V from a cap of unknown dose, though +0.11 V without the gate's silicon overlayer (Caraveo-Frescas et al., Applied Physics Letters, 2012).", "limits": "There is no silicon channel, gate metal or fixed charge, and the layer was put at the interface by hand. The potentials have no explicit long-range electrostatics. PET-MAD's energies favour large dipoles more than r²SCAN's do, so it probably exaggerates differences between layers. The slab's free faces can set its gap. The melt's height is fixed by an assumed volume for each oxide, which the added thickness mostly repeats.", "note": "This is one small glass. Its step scatters from glass to glass by 0.6 to 1.2 V, depending on the layer, so only the mean of many is a prediction. A state's shares are of its weight inside VASP's PAW spheres, and another division would give other shares.", "zero_of_the_shifts": "The blank only adds HfO₂ to HfO₂, which should shift nothing, yet its vacuum step lies 0.26 ± 0.05 V from that of the stack with no layer, for an unknown cause. So the zero of these shifts is unsure by about that much, and those from the blank were mostly more negative than the measured ones.", "threshold_shift_of_all_cells_V": {"mean": -0.339, "standard_error": 0.062, "cells": 125, "mean_from_the_stack_with_no_layer": -0.072}, "r2SCAN": {"vacuum_step_hafnia_less_silica_eV": -2.474, "slab_gap_eV": 3.905, "highest_filled_state_shares": {"Si": 0.01, "O": 0.93, "Hf": 0.0, "Be": 0.0, "Gd": 0.06}, "lowest_empty_state_shares": {"Si": 0.0, "O": 0.13, "Hf": 0.87, "Be": 0.0, "Gd": 0.0}, "threshold_shift_V": 0.169, "largest_force_left_eV_per_angstrom": 0.117, "dopants": {"Be": {"effective_coordination_number": 3.46, "oxygen_bond_angstrom": 1.589, "share_of_its_oxygens_on_Si": 0.71, "share_of_its_oxygens_on_Hf": 0.43}, "Gd": {"effective_coordination_number": 5.32, "oxygen_bond_angstrom": 2.3, "share_of_its_oxygens_on_Si": 0.62, "share_of_its_oxygens_on_Hf": 0.48}}, "Si_O_Si_bridges": 37, "oxygens_on_one_Si": 23, "O_O_bonds": 0}, "structure_from_the_learned_potentials": {"cell_angstrom": [10.5, 10.5, 29.0], "elements": "Si O Si Si Si O O Si O O Si O O O O O Si O Si O O O O Si O Si Si O O O O Si O O O Si Si Si O O O Si Si Si Si O Si O O O O O O Si O O Si O O O O O O O O O Si O O Si O O Hf Hf O O O O Hf O Hf O O O O O O O Hf O O O O Hf Hf O O O Hf Hf O O Hf Hf O O O Hf O O O O O O O Hf Hf O Hf O O O O O O O O Hf O Hf O Hf Hf O O Hf O Hf O Hf O Hf Hf O Be Gd O Gd O Gd O Be Gd O Gd Gd O O O O O O O", "tags": "0001010000011000011101010110001101000011101101101010110000110100111010112122212111221112112122221221222122112211222122111122111212112112212211111111111111111111111", "positions_angstrom": [[4.517, 4.554, 6.283], [3.075, 4.313, 6.976], [4.161, 9.939, 6.3], [8.852, 3.986, 14.69], [8.043, 7.101, 6.366], [4.318, 0.716, 10.303], [4.951, 3.144, 5.627], [3.866, 0.668, 8.781], [1.1, 3.578, 8.643], [8.564, 9.489, 8.732], [5.426, 1.963, 6.644], [10.206, 0.086, 10.656], [1.98, 3.575, 14.272], [9.339, 2.092, 8.371], [1.422, 2.11, 6.536], [8.844, 5.83, 5.769], [1.598, 0.598, 7.116], [8.684, 5.816, 11.438], [3.814, 0.667, 11.87], [9.532, 4.362, 13.211], [9.036, 8.365, 6.428], [6.499, 7.44, 11.517], [6.899, 2.22, 7.209], [5.299, 1.244, 16.616], [2.257, 0.732, 8.595], [5.305, 6.374, 11.165], [0.677, 0.478, 11.89], [7.51, 6.721, 7.863], [4.508, 1.939, 7.998], [8.569, 0.456, 6.474], [8.383, 2.43, 14.826], [8.705, 4.211, 11.758], [5.689, 4.797, 7.39], [3.907, 7.197, 11.074], [2.621, 10.382, 6.081], [6.006, 6.187, 8.162], [9.541, 4.578, 6.485], [8.461, 1.982, 6.99], [4.404, 4.728, 14.869], [5.739, 5.852, 9.701], [9.108, 8.187, 11.076], [9.264, 9.726, 7.264], [0.262, 9.561, 14.671], [3.21, 8.087, 12.266], [1.624, 3.633, 7.09], [2.216, 0.215, 11.583], [1.87, 3.022, 12.717], [5.227, 0.574, 5.829], [1.355, 6.056, 14.271], [0.638, 4.596, 6.226], [8.959, 10.482, 18.112], [5.017, 7.252, 7.441], [2.107, 2.82, 17.952], [8.865, 9.675, 10.365], [9.304, 4.631, 8.118], [4.519, 5.859, 5.292], [5.155, 7.275, 5.815], [0.322, 10.137, 7.309], [1.633, 7.925, 12.059], [7.583, 10.268, 11.092], [6.736, 7.377, 5.431], [7.54, 4.855, 15.039], [4.384, 8.617, 5.394], [4.37, 9.854, 7.94], [7.808, 10.134, 14.66], [9.641, 3.593, 10.562], [8.071, 8.57, 15.043], [8.979, 3.137, 5.968], [3.617, 7.27, 13.66], [10.008, 3.449, 9.003], [7.83, 8.208, 16.604], [3.33, 2.267, 12.458], [3.681, 2.932, 22.188], [1.858, 6.71, 19.546], [8.924, 1.521, 21.702], [3.683, 1.56, 23.662], [1.933, 4.05, 21.886], [6.965, 0.239, 19.708], [0.182, 2.935, 22.183], [5.414, 8.356, 18.369], [5.34, 1.507, 19.687], [6.995, 7.782, 14.15], [5.429, 1.521, 21.702], [3.678, 6.82, 23.633], [10.262, 0.157, 15.718], [0.1, 7.809, 20.033], [7.196, 2.79, 19.969], [1.936, 9.307, 21.874], [7.197, 4.157, 18.331], [3.559, 5.542, 19.071], [7.181, 4.38, 23.706], [0.392, 5.327, 19.483], [3.678, 4.378, 23.708], [0.184, 8.19, 22.154], [5.429, 5.528, 23.272], [8.93, 4.047, 21.891], [1.979, 7.774, 17.83], [3.687, 9.616, 23.692], [8.934, 0.265, 23.28], [3.197, 5.309, 13.357], [5.429, 4.048, 21.896], [0.183, 4.38, 23.701], [7.184, 8.187, 22.158], [7.246, 9.26, 18.293], [0.18, 6.82, 23.626], [5.427, 6.775, 21.68], [6.679, 0.406, 16.921], [8.538, 0.974, 16.138], [5.438, 9.304, 21.877], [1.933, 6.78, 21.676], [4.134, 0.207, 16.997], [7.007, 5.481, 19.83], [7.178, 1.562, 23.663], [0.185, 9.618, 23.692], [0.183, 1.561, 23.653], [8.756, 1.396, 19.493], [3.685, 8.187, 22.156], [7.178, 6.82, 23.634], [3.353, 9.351, 18.293], [4.123, 7.225, 16.305], [3.902, 0.192, 19.721], [1.696, 10.395, 18.602], [8.925, 6.776, 21.676], [7.188, 9.617, 23.697], [10.162, 4.197, 15.642], [3.753, 2.741, 20.117], [5.308, 0.965, 12.63], [1.933, 5.528, 23.264], [8.789, 5.285, 18.014], [7.178, 2.934, 22.189], [1.817, 5.199, 16.584], [9.067, 6.472, 19.662], [8.931, 5.528, 23.267], [4.082, 9.469, 12.359], [0.106, 2.315, 19.856], [5.436, 0.266, 23.281], [1.937, 1.524, 21.7], [2.281, 7.174, 15.865], [8.933, 9.305, 21.875], [1.936, 0.266, 23.278], [7.66, 7.989, 19.783], [2.073, 1.561, 19.503], [5.247, 6.605, 19.393], [5.26, 2.056, 15.28], [7.974, 7.129, 11.15], [5.907, 6.303, 15.445], [9.646, 8.245, 14.552], [3.693, 4.186, 17.192], [0.631, 2.055, 12.351], [0.184, 3.92, 17.804], [5.406, 2.484, 17.821], [1.107, 4.656, 15.123], [6.415, 9.582, 12.662], [1.64, 8.907, 15.116], [10.427, 6.871, 12.637], [5.67, 2.994, 13.34], [0.174, 10.12, 13.172], [4.993, 5.164, 12.237], [7.361, 3.45, 12.073], [8.639, 2.566, 17.756], [3.563, 7.949, 20.029], [5.739, 5.334, 17.583], [1.979, 4.465, 11.958]]}, "structure_after_r2SCAN": {"cell_angstrom": [10.5, 10.5, 29.0], "elements": "Si O Si Si Si O O Si O O Si O O O O O Si O Si O O O O Si O Si Si O O O O Si O O O Si Si Si O O O Si Si Si Si O Si O O O O O O Si O O Si O O O O O O O O O Si O O Si O O Hf Hf O O O O Hf O Hf O O O O O O O Hf O O O O Hf Hf O O O Hf Hf O O Hf Hf O O O Hf O O O O O O O Hf Hf O Hf O O O O O O O O Hf O Hf O Hf Hf O O Hf O Hf O Hf O Hf Hf O Be Gd O Gd O Gd O Be Gd O Gd Gd O O O O O O O", "tags": "0001010000011000011101010110001101000011101101101010110000110100111010112122212111221112112122221221222122112211222122111122111212112112212211111111111111111111111", "positions_angstrom": [[4.517, 4.554, 6.283], [3.075, 4.313, 6.976], [4.161, 9.939, 6.3], [8.779, 4.144, 14.572], [8.043, 7.101, 6.366], [4.347, 0.714, 10.293], [4.951, 3.144, 5.627], [3.866, 0.668, 8.781], [1.1, 3.578, 8.643], [8.564, 9.489, 8.732], [5.426, 1.963, 6.644], [10.256, 0.168, 10.559], [1.963, 3.696, 14.162], [9.339, 2.092, 8.371], [1.422, 2.11, 6.536], [8.844, 5.83, 5.769], [1.598, 0.598, 7.116], [8.708, 5.956, 11.187], [3.839, 0.717, 11.855], [9.426, 4.599, 13.102], [9.036, 8.365, 6.428], [6.483, 7.539, 11.41], [6.899, 2.22, 7.209], [5.296, 1.389, 16.417], [2.257, 0.732, 8.595], [5.298, 6.453, 11.128], [0.701, 0.521, 11.819], [7.51, 6.721, 7.863], [4.508, 1.939, 7.998], [8.569, 0.456, 6.474], [8.327, 2.572, 14.625], [8.689, 4.376, 11.613], [5.689, 4.797, 7.39], [3.895, 7.268, 11.072], [2.621, 10.382, 6.081], [6.006, 6.187, 8.162], [9.541, 4.578, 6.485], [8.461, 1.982, 6.99], [4.21, 5.018, 14.863], [5.698, 5.854, 9.695], [8.995, 8.404, 11.148], [9.264, 9.726, 7.264], [0.29, 9.694, 14.601], [3.215, 8.19, 12.249], [1.624, 3.633, 7.09], [2.241, 0.245, 11.556], [1.881, 3.065, 12.636], [5.227, 0.574, 5.829], [1.331, 6.165, 14.133], [0.638, 4.596, 6.226], [8.944, 10.634, 17.886], [5.017, 7.252, 7.441], [2.088, 2.818, 17.713], [8.859, 9.846, 10.315], [9.304, 4.631, 8.118], [4.519, 5.859, 5.292], [5.155, 7.275, 5.815], [0.322, 10.137, 7.309], [1.648, 8.001, 12.016], [7.609, 10.585, 10.96], [6.736, 7.377, 5.431], [7.448, 4.961, 14.992], [4.384, 8.617, 5.394], [4.37, 9.854, 7.94], [7.869, 10.218, 14.538], [9.68, 3.631, 10.559], [8.11, 8.658, 14.95], [8.979, 3.137, 5.968], [3.602, 7.364, 13.652], [10.008, 3.449, 9.003], [7.77, 8.289, 16.486], [3.334, 2.296, 12.422], [3.671, 3.056, 21.934], [1.843, 6.823, 19.313], [8.914, 1.645, 21.448], [3.673, 1.684, 23.408], [1.924, 4.174, 21.632], [6.974, 0.398, 19.501], [0.172, 3.059, 21.929], [5.451, 8.519, 18.274], [5.32, 1.61, 19.461], [7.116, 7.845, 13.988], [5.42, 1.645, 21.448], [3.669, 6.944, 23.379], [10.312, 0.391, 15.541], [0.094, 7.945, 19.805], [7.198, 2.949, 19.745], [1.926, 9.431, 21.62], [7.17, 4.32, 18.103], [3.523, 5.652, 18.87], [7.172, 4.504, 23.452], [0.359, 5.461, 19.317], [3.668, 4.502, 23.454], [0.175, 8.314, 21.9], [5.42, 5.652, 23.018], [8.92, 4.171, 21.637], [1.9, 7.859, 17.604], [3.678, 9.74, 23.438], [8.925, 0.389, 23.026], [3.114, 5.411, 13.23], [5.42, 4.172, 21.642], [0.174, 4.504, 23.447], [7.174, 8.31, 21.904], [7.242, 9.411, 18.129], [0.171, 6.944, 23.372], [5.417, 6.899, 21.426], [6.678, 0.543, 16.681], [8.55, 1.13, 15.956], [5.429, 9.428, 21.623], [1.924, 6.904, 21.422], [4.132, 0.341, 16.746], [6.978, 5.631, 19.598], [7.169, 1.686, 23.409], [0.176, 9.742, 23.438], [0.174, 1.685, 23.399], [8.735, 1.549, 19.264], [3.676, 8.311, 21.902], [7.169, 6.944, 23.38], [3.39, 9.386, 17.955], [4.107, 7.741, 16.27], [3.93, 0.277, 19.407], [1.73, 10.424, 18.344], [8.916, 6.9, 21.422], [7.178, 9.741, 23.443], [10.118, 4.329, 15.484], [3.736, 2.831, 19.872], [5.346, 1.05, 12.583], [1.923, 5.652, 23.01], [8.773, 5.41, 17.818], [7.169, 3.058, 21.935], [1.789, 5.324, 16.449], [9.065, 6.623, 19.428], [8.921, 5.652, 23.013], [4.111, 9.547, 12.378], [0.109, 2.396, 19.616], [5.427, 0.39, 23.027], [1.928, 1.648, 21.446], [2.319, 7.294, 15.693], [8.924, 9.429, 21.621], [1.927, 0.39, 23.024], [7.695, 8.153, 19.59], [2.086, 1.576, 19.252], [5.212, 6.72, 19.172], [5.165, 2.33, 15.168], [7.954, 7.257, 11.04], [5.8, 6.538, 15.302], [9.708, 8.356, 14.587], [3.675, 4.199, 16.995], [0.641, 2.081, 12.331], [0.181, 4.009, 17.656], [5.446, 2.601, 17.647], [1.069, 4.79, 15.003], [6.52, 9.694, 12.518], [1.678, 9.043, 15.023], [10.354, 7.047, 12.571], [5.688, 3.12, 13.179], [0.164, 10.105, 13.05], [4.995, 5.293, 12.254], [7.322, 3.646, 11.88], [8.6, 2.7, 17.532], [3.525, 8.063, 19.774], [5.687, 5.508, 17.396], [2.018, 4.471, 11.819]]}, "run_times": ["melt and quench of 2 cells with the learned potential PET-MAD, 64 runs (163 atoms): 2,070 to 7,181 s each on 4 vCPUs (AMD EPYC, Intel Xeon).", "r²SCAN relaxation in VASP, 127 runs (163 atoms): 736 to 7,932 s each on 16 vCPUs (AMD EPYC, Intel Xeon).", "HSE06 single point in VASP, 4 runs (163 atoms): 1,262 to 3,246 s each on 16 vCPUs (AMD EPYC)."]}